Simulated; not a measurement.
{"material": "amorphous Nb₂₅Ni₂₅Ti₂₅Zr₂₅", "nominal_atomic_percent": {"Nb": 25.0, "Ni": 25.0, "Ti": 25.0, "Zr": 25.0}, "how_its_cells_were_made": "The learned potential PET-MAD-S 1.6 cooled 6 melts of about 96 atoms (starting temperature 1800 to 2200 K) at 14 to 17 K/ps, with its pressure corrected to DFT's, to 45% of their starting temperature, and then to 300 K in a few ps. VASP, in r²SCAN at one k-point, without spin, then relaxed each glass's atoms and volume at 0 K. So fast a quench leaves more disorder than a real glass has, and the composition may really crystallise or unmix.", "cells": 6, "density": {"method": "The volume that VASP's r²SCAN gave after the learned potential's quench.", "known_error": "Against 31 measured amorphous metals it was 3% high on average, and its root-mean-square error in a change was 9%.", "g_per_cm3": 7.02}, "resistivity": {"method": "Calculated by the Kubo–Greenwood formula, in r²SCAN without spin, by our plane-wave PAW DFT code, at 500 eV on a shifted 3×3×3 mesh. The formula's delta function is broadened to a half-width of 0.1 eV at 1/e of its height. The cells' conductivities are averaged over the axes and then over the cells. The structure is VASP's relaxed one, with no thermal motion, so the temperature enters only by the Fermi function. Spin–orbit coupling, localisation beyond the cell, and a real sample's impurities, voids and surfaces are left out.", "known_error": "It narrowly missed our bar on 93 measured amorphous metals with under 40% of Mn, Fe and Co. It was about 10% low on average, and the root-mean-square error of the logarithm was 26% (32% among films), against 53% for one constant. By a split made afterwards, the 71 that are based on transition metals give 21% against 28%, with 83% of clearly different pairs in the right order, where our bar is 85%. All ten that measure over 300 µΩ cm came out at 0.4 to 0.7 of that. Only one of the 93 held nitrogen, and none was a boride or phosphide of an early transition metal.", "numerical_tests": "In tests on other cells, a 4×4×4 mesh moved seven resistivities by −2 to +7%. In PBEsol, 200 atoms moved three glasses' by about 1%, and raised a better conductor's by 19%. Our own sum on VASP's matrix elements agreed within 3% in three cells, in r²SCAN and PBEsol.", "cautions": ["Some of these results are doubtful; see the notes after them."], "at_300_k_microohm_cm": 147.0, "its_standard_error_over_the_cells": 3.0, "by_cell_microohm_cm": {"1": 136.0, "2": 149.0, "3": 153.0, "4": 144.0, "5": 159.0, "6": 142.0}, "at_other_broadenings_microohm_cm": {"0.05 eV": 152.0, "0.2 eV": 144.0, "0.4 eV": 139.0}, "notes_on_the_results": {"cautions": ["In cells 3 and 5, the program found no broadening at which the conductivity is level at 300 K.", "Among the checked alloys that were calculated at 100 to 200 µΩ cm, one constant did as well as this method (22%), so a small difference from another such alloy may not be real."]}}, "thermal_conductivity": {"method": "The electrons' part is from the same Kubo–Greenwood sums, in r²SCAN without spin, by our plane-wave PAW DFT code. The vibrations' part is by the harmonic theory of Allen and Feldman, in r²SCAN without spin, by our plane-wave PAW DFT code. That relaxed the atoms of cells 1 and 2 again, and found the force constants by perturbation theory, at 500 eV and Γ with the levels smeared by 0.2 eV. They were interpolated to 4×4×4 wavevectors, and the theory's delta function was given a standard deviation of 0.54 to 0.55 meV. The structure is frozen at every temperature. Anharmonicity and the long free paths of sound waves are left out.", "known_error": "It failed our check on 17 totals from laboratories, with a root-mean-square error of the logarithm of 44%, against 42% for a guess from one resistivity for all. Without one paper's three Fe–Sn films, whose values are indirect, those are 27 and 39%. By a split made afterwards, the seven non-magnetic ones, all bulk glasses of Zr or Pd, give 9 and 15%, but are too few to judge by. The electrons' part has the resistivity's error. In five non-magnetic glasses the vibrations' part was 0.4 to 0.8 of what the measured total leaves after the Wiedemann–Franz law. Only room temperature was compared.", "cautions": ["Some of these results are doubtful; see the notes after them."], "total_at_300_k_w_per_m_k": 5.69, "electrons_part_at_300_k_w_per_m_k": 4.99, "their_lorenz_number_v2_per_k2": 2.45e-08, "vibrations_part_at_300_k_w_per_m_k": 0.7, "total_by_temperature_w_per_m_k": {"100 K": 2.22, "150 K": 3.13, "200 K": 3.99, "250 K": 4.84, "300 K": 5.69, "400 K": 7.4, "500 K": 9.12, "600 K": 10.9}, "notes_on_the_results": {"cautions": ["In cells 1 and 2, some interpolated modes away from Γ are imaginary, and are left out."]}}, "thermopower": {"method": "The same Kubo–Greenwood sums, in r²SCAN without spin, by our plane-wave PAW DFT code.", "known_error": "It isn't converged in the mesh or the broadening, and halving or doubling that flipped its sign in about a third of 270 alloys. In three papers' nine glasses, eight of them based on Ca or Ga, its sign was right, and its root-mean-square error was 4 µV/K, against 6 for guessing zero. It didn't follow their changes with composition.", "at_300_k_microvolt_per_k": 1.9, "its_standard_error_over_the_cells": 1.0, "at_other_broadenings_microvolt_per_k": {"0.05 eV": 3.4, "0.2 eV": 2.1}}, "density_of_states": {"method": "Our sums over the same levels, in r²SCAN without spin, by our plane-wave PAW DFT code, each broadened by exp(−x²/s²) with s = 0.15 eV, and counting both spins.", "known_error": "It wasn't checked against measurements. A measured Sommerfeld coefficient is larger than the bare one, by the electrons' coupling to vibrations and spins.", "at_the_fermi_level_per_ev_and_atom": 1.0, "bare_sommerfeld_coefficient_mj_per_k2_and_mole_of_atoms": 2.4, "by_depth_below_the_fermi_level_per_ev_and_atom": {"0.5 eV": 1.19, "1 eV": 1.22, "1.5 eV": 1.2, "2 eV": 1.46, "2.5 eV": 1.8, "3 eV": 1.64, "3.5 eV": 1.35, "4 eV": 0.42, "4.5 eV": 0.26, "5 eV": 0.17, "5.5 eV": 0.12, "6 eV": 0.1, "6.5 eV": 0.07, "7 eV": 0.02, "7.5 eV": 0.0, "8 eV": 0.0}}, "thermodynamics": {"method": "Our harmonic sums over the modes of cells 1 and 2, in r²SCAN without spin, by our plane-wave PAW DFT code, at constant volume and with no part for electrons or spins.", "known_error": "They weren't checked against measurements. They leave out anharmonicity, expansion, the glass transition and the configurational entropy.", "heat_capacity_j_per_g_k": {"100 K": 0.226, "150 K": 0.28, "200 K": 0.305, "250 K": 0.318, "300 K": 0.325, "400 K": 0.333, "500 K": 0.336, "600 K": 0.338}, "vibrational_entropy_at_300_k_j_per_k_and_mole_of_atoms": 35.3, "zero_point_energy_mev_per_atom": 29.2}, "run_times": ["r²SCAN ground state and Kubo–Greenwood sums in our DFT code, 6 runs (96 atoms): 323 to 377 s each on 16 vCPUs (AMD EPYC).", "r²SCAN relaxation, perturbation theory and Allen–Feldman sums in our DFT code, 2 runs (96 atoms): 829 to 865 s each on 16 vCPUs (AMD EPYC)."]}